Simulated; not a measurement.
{"step": "SiH4* → SiH3* + H*", "covered_by": "F*, 9 in the cell, or 5.7 a nm²", "face": "PtSi(011)", "about": "Part of a network of reactions for the thermal atomic layer deposition of PtSi on itself. The slab was cut from the crystal at rev-vdW-DF2's lattice (a = 5.657, b = 3.626, c = 5.967 Å), and is 8.2 Å thick, with its lowest 50% of atoms held and Si outermost. In rev-vdW-DF2 it had the lowest surface energy of 37 endings of 9 low-index faces that aren't polar, each in its smallest cell, at chemical potentials midway between those of the film's equilibria with its two neighbouring solids. In rev-vdW-DF2's tests of this slab with Cl, CO and an adatom, a finer k-mesh than the energies' moved an energy of adsorption by up to 0.02 eV (1.4%), and more held layers by 0.11 eV (9.7%), where the percentages are of those energies' mean size.", "method": "Plane-wave PAW DFT in our DFT code. rev-vdW-DF2 made the structures and vibrations, from starts that learned potentials proposed, and r²SCAN+rVV10, optB88-vdW and RPBE are single points on those structures. optB88-vdW is close kin to rev-vdW-DF2, so their agreement shows little. RPBE has no dispersion, so it binds large fragments too weakly, to the slab and to each other. A star marks what is adsorbed. Energies are electronic, with no zero-point energy unless they say so. PET-MAD ran with D3 dispersion. The slab is Pt48Si48, with its lowest 48 atoms held, in a cell of 1.58 nm² by 25 Å, with a dipole correction. Its k-mesh is 2×2 shifted for structures and 2×2 shifted for energies, which are extrapolated from a Gaussian smearing of 0.2 eV. Each energy had a search for lower electronic states. rev-vdW-DF2's also tested for a magnet, and the other methods have spin only where it found one. In a bond or a structure the slab's atoms are marked (s) and the layer's (l), and z is from the slab's highest atom under the layer alone. Atoms count as bonded within 1.22 times the sum of their covalent radii plus 0.1 Å, and hollows of different stacking aren't told apart. Wavenumbers are with the slab held still, so by the reduced mass the stretch of a bond to one of its atoms is too low, by up to about half where that atom is much the lighter. The layer is held still too, so the stretch of a heavy atom's bond to one of its light atoms can be several times too low. The layer's copies are spectators, and whatever the equation names is added to them. Every structure has that same count, which stay whole on the slab but are arranged anew, and its energy is taken against the layer alone, as its own search arranged it, which needn't be the lowest way. What is added can squeeze the spectators into the rest of a small cell, which can cost more than on a wide face at this coverage. Only a metal atom that is added, bare or in a complex, may bond to spectators, and not if one of its ligands is their like. Any other bond to one counts as another species, and so as another step. Whether such a layer would form, or last at a process's temperature, isn't tested here. Each reactant and product is at its lowest found, in a cell of its own with the whole layer. But SiH4* was sought by landing the free molecule, so a lower form may lie behind a barrier. A path may pass through such a form, and the values still count from the given one.", "the_layer_alone_in_rev-vdW-DF2": {"copies_by_their_bonds": {"F to 1 Si": 9}, "it_rebuilds_the_face": "It moves atoms of the slab by up to about 0.8 Å."}, "search": "The learned potential PET-MAD began 18 scans and 40 guesses with the bonds half made, tried tops in 64 further arrangements of the spectators, and refined the lowest. DFT tried 3 of its lowest paths, and a lower one may exist. Moves between sites, of the spectators too, are taken to be faster than the step.", "known_errors": ["Against 15 barriers of small molecules on Ru, Rh, Ir and NiAl, derived from measurements (three are those of functionals that match molecular beams, one of them RPBE), the mean absolute error was 0.41 eV (46% of the mean size) in rev-vdW-DF2, 0.50 (55%) in r²SCAN+rVV10, 0.35 (39%) in optB88-vdW and 0.16 (18%) in RPBE. On average rev-vdW-DF2 put the 7 from the gas 0.56 eV (77%) too low, the 5 splittings on the surface 0.29 eV (31%) too low and the 3 recombinations 0.28 eV (22%) too high. In rev-vdW-DF2, 29 differences between them of over 0.2 eV (0.87 on average) were 58% off, and 86% had the right sign. So rev-vdW-DF2 missed our pass mark (0.2 eV and 25%, with differences under 50% off and 85% right in sign). RPBE met it. Trends between faces are barely tested. No measured case had a halogen, a precursor or a large ligand, or was on Mo or a silicide.", "That check is of clean faces. Among spectators only two values were checked, water's binding among O on Ru and CO's barrier to burning among O on Rh (with 0.44 of a layer, against the measured 0.5), and the mean absolute error was 0.18 eV (20% of the mean size) in rev-vdW-DF2, 0.33 (37%) in r²SCAN+rVV10, 0.18 (21%) in optB88-vdW and 0.27 (30%) in RPBE. These are too few for a pass.", "A lower arrangement may exist. A fragment that is no step's reactant has seldom had such a start.", "Of 161 random states and tops on covered faces, a search twice as long from another seed found one lower by over 0.1 eV for 29 (18%), by 1.12 eV at most, and only a higher one for 25. It found one for 1 of the 2 that had none.", "In 14 random cases with no spin in the narrower cells, VASP's r²SCAN+rVV10 gave the saddles' heights over their two ends within 0.008 eV of this program's on average (1.0% of their mean size), and 0.04 eV at worst."], "outcome": "The top is a saddle that was converged on DFT's forces, with a negative curvature along its mode. DFT relaxations from its two sides gave the structures before and after it. Those could stop at 0.05 eV/Å, so either may be a shelf and no true minimum.", "top_above_the_reactants_eV": {"covered": {"rev-vdW-DF2": 0.49, "r²SCAN+rVV10": 0.5, "optB88-vdW": 0.6, "RPBE": 0.78, "range": "0.29 eV, 49% of their mean size (0.11 eV without RPBE)"}, "clean": {"rev-vdW-DF2": 0.4, "r²SCAN+rVV10": 0.3, "optB88-vdW": 0.49, "RPBE": 0.53}}, "top_above_the_free_molecule_eV": {"covered": {"rev-vdW-DF2": 0.24, "r²SCAN+rVV10": 0.22, "optB88-vdW": 0.28, "RPBE": 0.99, "range": "0.77 eV, 178% of their mean size (0.06 eV without RPBE)", "signs": "agree"}, "clean": {"rev-vdW-DF2": 0.18, "r²SCAN+rVV10": 0.06, "optB88-vdW": 0.21, "RPBE": 0.65}}, "top_above_the_products_eV": {"covered": {"r²SCAN+rVV10": 0.73, "optB88-vdW": 0.66, "RPBE": 0.62}, "clean": {"rev-vdW-DF2": 1.72, "r²SCAN+rVV10": 1.92, "optB88-vdW": 1.75, "RPBE": 1.84}}, "reaction_energy_eV": {"covered": {"r²SCAN+rVV10": -0.23, "optB88-vdW": -0.06, "signs": "differ, but only by RPBE's"}, "clean": {"rev-vdW-DF2": -1.32, "r²SCAN+rVV10": -1.63, "optB88-vdW": -1.26, "RPBE": -1.31}}, "rise_of_the_top_from_the_clean_face_eV": {"rev-vdW-DF2": 0.07, "optB88-vdW": 0.07, "RPBE": 0.34, "signs": "agree"}, "rates": {"about": "By transition-state theory, at kT/h over the highest in free energy of the top and the two sides, with no tunnelling, diffusion or count of equivalent paths. Where two fragments meet, a constant is per site, and is to be multiplied by both coverages. The adsorbate's atoms vibrate harmonically on a rigid slab, with imaginary modes and those under 50 cm⁻¹ raised to that, which understates the entropy of what is loosely bound. They leave out the layer's own vibrations and the entropy of its arrangements.", "°C": [200, 300, 400], "forward": {"rev-vdW-DF2_zero_point_change_to_the_top_eV": -0.02, "rev-vdW-DF2_prefactor_over_the_top_at_300_°C_per_s": "1.6e+11", "log10_rate_constant_per_s": {"rev-vdW-DF2": [6.3, 7.1, 7.7], "r²SCAN+rVV10": [6.1, 7.0, 7.6], "optB88-vdW": [5.1, 6.1, 6.9], "RPBE": [3.2, 4.6, 5.6], "range": [3.1, 2.5, 2.1], "range_without_RPBE": [1.2, 1.0, 0.8]}}, "backward": {"rev-vdW-DF2_zero_point_change_to_the_top_eV": -0.04, "rev-vdW-DF2_prefactor_over_the_top_at_300_°C_per_s": "7.3e+12", "log10_rate_constant_per_s": {"rev-vdW-DF2": [6.4, 7.6, 8.4], "r²SCAN+rVV10": [5.4, 6.8, 7.7], "optB88-vdW": [6.2, 7.4, 8.2], "RPBE": [6.6, 7.7, 8.5], "range": [1.2, 0.9, 0.8], "range_without_RPBE": [1.0, 0.8, 0.7]}}, "from_the_gas": {"about": "Of an ideal gas that is trapped at every collision, and then either leaves or takes this step, on 15 sites a nm². It assumes a free way to where the path begins, which may be a ready hole in the layer, so the real chance may be orders of magnitude lower.", "collisions_per_site_and_s_at_10_Pa": [14000.0, 13000.0, 12000.0], "log10_chance_per_collision_if_the_way_in_is_free": {"rev-vdW-DF2": [-5.9, -5.3, -4.8], "r²SCAN+rVV10": [-5.5, -5.0, -4.6], "optB88-vdW": [-6.2, -5.5, -5.1], "RPBE": [-13.8, -11.8, -10.4], "range": [8.3, 6.8, 5.8], "range_without_RPBE": [0.7, 0.5, 0.5]}}}, "in_rev-vdW-DF2": {"apart": {"SiH4*": "no bond to the slab", "H*": "H to 1 Pt", "SiH3*": "Si to 1 Pt"}, "along_the_path": {"before": {"eV_against_the_top_on_the_structures_mesh": -0.5, "parting_Si1–H4_Å": 1.51, "bonded": "no bond to the slab"}, "top": {"eV_against_the_top_on_the_structures_mesh": 0.0, "parting_Si1–H4_Å": 2.1, "bonded": "Si to 1 Pt; H to 1 Pt"}, "after": {"eV_against_the_top_on_the_structures_mesh": -0.01, "parting_Si1–H4_Å": 2.25, "bonded": "Si to 1 Pt; H to 2 Pt"}}, "at_the_top": {"bonds_to_the_slab_Å": {"Si1–Pt(s)": [2.57], "H4–Pt(s)": [1.67]}, "own_bonds_Å": {"Si1–H2": 1.49, "Si1–H3": 1.48, "Si1–H5": 1.48}, "bader_charge_e": 0.42, "bader_charges_e": {"Si1": 2.31, "H3": -0.61, "H4": -0.04, "H5": -0.61}, "work_function_eV": {"the_layer_alone": 6.22, "with_it": 5.93}, "wavenumbers_cm-1": "174i 117 158 236 276 511 554 609 851 916 944 1689 2180 2218 2231", "to_the_nearest_spectators_Å": ["Si1–F(l) 2.94", "H2–F(l) 3.04", "Si1–F(l) 3.32"], "structure_Å": "Si1 0.00 0.00 1.56; H2 -0.71 -1.30 1.64; H3 -0.91 1.05 2.07; H4 -0.48 1.26 -0.04; H5 1.27 0.00 2.33; Pt(s) 0.65 0.38 -0.89; F(l) 1.83 -2.25 1.05; F(l) -1.30 -4.24 1.10; F(l) 2.71 1.89 1.28"}}, "notes": ["The two faces' tops are bound in unlike ways, so their difference includes a change of path.", "In RPBE the reactant lies above the free molecule at this structure, so barriers and rates from that state mean little there."], "doubts": ["The barrier to getting through the layer from the gas has no estimate here, and may be what limits this step.", "Some of these results are doubtful; see the notes after them."], "notes_on_the_results": {"doubts": ["SiH4*, with the layer, moves an atom of the slab by about 1.7 Å, so it doesn't simply lie on the face as that was cut.", "On PET-MAD 22 of 112 starts of SiH4* broke up, so it may split where it reaches the slab, as most of those starts put it in a ready hole in the layer. Its state is only the lowest that stayed whole.", "H*, with the layer, moves an atom of the slab by about 1.76 Å, so it doesn't simply lie on the face as that was cut.", "In rev-vdW-DF2 1 of 4 starts of H* didn't stay as they were. The lowest of those moved an atom of the surface by 1.9 Å, 0.40 eV above the given state.", "SiH3*, with the layer, moves an atom of the slab by about 0.82 Å, so it doesn't simply lie on the face as that was cut.", "In rev-vdW-DF2 1 of 4 starts of SiH3* didn't stay as they were. The lowest of those moved an atom of the surface by 1.9 Å, 0.41 eV below the given state, which may be short-lived.", "The top, with the layer, moves an atom of the slab by about 1.52 Å, so it doesn't simply lie on the face as that was cut.", "The top is taken against the reactant's rearranged layer too."]}, "run_times": ["a search for a fragment's layers with the learned potential PET-MAD (120 atoms): 4,439 s on 16 vCPUs (AMD EPYC).", "anneals by molecular dynamics, and relaxations with a learned potential, and not DFT (105 atoms): 103 s on one shared H100.", "relaxations with a learned potential, and not DFT (105 atoms): 1 s on one shared H100.", "rev-vdW-DF2 relaxation of a slab in our DFT code, 3 runs (105 atoms): 123 to 210 s each on 16 vCPUs (AMD EPYC, Intel Xeon).", "rev-vdW-DF2 single point on a slab in our DFT code, with a search for lower electronic states, 5 runs (105 to 110 atoms): 29 to 603 s each on 16 vCPUs (AMD EPYC, Intel Xeon).", "a search for a fragment's poses with the learned potential PET-MAD (101 atoms): 230 s on 16 vCPUs (Intel Xeon).", "a search for a step's saddles with the learned potential PET-MAD, 2 runs (101 to 110 atoms): 1,225 to 1,510 s each on 16 vCPUs (AMD EPYC, Intel Xeon).", "a search for a fragment's poses among spectators with the learned potential PET-MAD (110 atoms): 990 s on 16 vCPUs (Intel Xeon).", "rev-vdW-DF2 search for a saddle and its ends in our DFT code, with the learned potential PET-MAD choosing the steps (110 atoms): 1,535 s on 16 vCPUs (Intel Xeon).", "r²SCAN+rVV10 single point on a slab in our DFT code, with a search for lower electronic states, 3 runs (105 to 110 atoms): 239 to 333 s each on 16 vCPUs (AMD EPYC, Intel Xeon).", "optB88-vdW single point on a slab in our DFT code, with a search for lower electronic states, 3 runs (105 to 110 atoms): 41 to 75 s each on 16 vCPUs (AMD EPYC, Intel Xeon).", "RPBE single point on a slab in our DFT code, with a search for lower electronic states, 3 runs (105 to 110 atoms): 30 to 61 s each on 16 vCPUs (AMD EPYC, Intel Xeon).", "rev-vdW-DF2 force constants of an adsorbate by finite differences in our DFT code (110 atoms): 762 s on 16 vCPUs (Intel Xeon)."]}